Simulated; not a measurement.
{"formula": "LaNiRhGaAs", "space_group": "P4/nmm", "property": "optical response and colour of a metal", "method": {"name": "r²SCAN", "program": "dft", "known_error": "In our tests on 21 metals, its reflectance near 633 nm missed the measured one by 4 percentage points in the median, but by 19 to 28 in copper, TiN and AuAl₂, and in an earlier test by 38 in VN."}, "notes": ["The spectrum is that of independent particles, without local fields or spin–orbit coupling. The free electrons' damping isn't calculated, but taken as 0.1 eV. The transitions between bands are smeared by 0.1 eV, and their lifetimes, which would smooth peaks and dips, are left out.", "A reflectance is a flat surface's at normal incidence, and the colour is that of its mirror reflection in daylight. They and ε are means over polarisations. The film is free-standing and has that mean ε, and the sunlight is AM1.5G. The sphere is far smaller than the wavelength, and a value for a range is a mean over photon energy.", "r²SCAN misplaces the f levels of La, so the transitions from or to them are unreliable.", "The lowest plasmon is taken as the first energy at which ε₁ rises through zero with an ε₂ under 2, or under 5 if that zero is sharp. The strongest peak of energy loss can lie far higher. Over 8 eV ε₁ often grazes zero, so the plasmon can be many eV wide, and another zero could have counted. Its energy hasn't been tested against measurement."], "structure": {"origin_choice": 2, "cell": {"a": 4.2, "c": 10.159}, "sites": [["La", "2c", 0.25, 0.25, 0.2352], ["Ni", "2a", 0.75, 0.25, 0], ["Rh", "2c", 0.25, 0.25, 0.6349], ["Ga", "2b", 0.75, 0.25, 0.5], ["As", "2c", 0.25, 0.25, 0.8809]], "relaxed_in": "r²SCAN", "starting_structure": "a calculated one from the Open Quantum Materials Database"}, "values": {"unscreened_plasma_energy_of_free_electrons_eV": 4.22, "least_unscreened_plasma_energy_over_polarisations_eV": 3.39, "polarisation_of_plasmon_and_onset": "across c", "lowest_plasmon_eV": 14.06, "interband_onset_eV": null, "reflectance_percent": {"450 nm": 44, "550 nm": 50, "633 nm": 51, "650 nm": 52}, "permittivity_at_633_nm": {"ε1": -1.0, "ε2": 16}, "interband_ε2": {"0.5 eV": 62, "0.75 eV": 35, "1 eV": 23, "1.25 eV": 16, "1.5 eV": 17, "2 eV": 15, "3 eV": 9.2, "5 eV": 7.8}, "plasmonic_quality_−ε1/ε2_at_633_nm": 0.07, "colour_CIELAB": {"L*": 76, "a*": -2, "b*": 6, "C*": 6}, "sunlight_absorbed_by_an_opaque_piece_percent": 44, "daylight_through_a_10_nm_film_percent": 31, "width_of_hyperbolic_range_eV": 0.0, "absorption_of_a_small_sphere_in_water_um2_per_um3": {"400 to 700 nm": 21, "700 to 1350 nm": 7.1}, "mean_interband_ε2_from_800_to_2500_nm": 27}, "ground_state": {"method": "r²SCAN", "program": "dft", "energy_above_hull_meV_per_atom": 121, "magnetic_order": "none"}, "notes_on_the_results": {"notes": ["The free electrons' plasma energy is 4.22 eV (4.6 across c and 3.4 along c). The plasmon is given for light polarised across c, where the crystal conducts best. That polarisation's ε₁ first rises through zero at 1.26 eV, but with an ε₂ of 15 that is too damped to count as a plasmon. The lowest zero that is sharp, or has little loss, is the plasmon at 14.06 eV.", "Up to 8 eV, the mean ε₂ of the transitions between bands has a local peak of 8.0 at 7.0 eV. For light polarised across c, the ε₂ of the transitions between bands is already over 1 at 0.3 eV, the lowest energy that is looked at, so no onset is given. A clear window, in which it stays under 1 just above the plasmon, is looked for only where the plasmon lies under 5 eV.", "At 633 nm, depending on the polarisation, it reflects 53% across c and 45% along c, a contrast of 8 points.", "The absorption of a small sphere of it in water has no strong, clear peak between 0.5 and 5 eV, but rises to 52 μm² per μm³ by 5 eV. The sphere's plasmon needs ε₁ near −3.5 and a small ε₂.", "From 5.85 eV to 6.44 eV, ε₁ is negative for one polarisation and positive for another, and that is the widest of several such stretches. But to count as hyperbolic it has to be larger in size than ε₂ in both, and no such range is 0.05 eV wide. Within that stretch it comes nearest at 6.27 eV, where ε is 0.93 + 6.5i across c and −0.98 + 6.6i along c."]}, "run_times": {"this_property": ["r²SCAN single point with independent-particle optics (10 atoms, 300 k-points, 75-point k-mesh for the optics, 175 bands, k·p interpolation between the k-points): 3.9 min on 4 vCPUs (Intel Xeon)."]}}